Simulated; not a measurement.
{"fragment": "CH2C(C)CH2", "formula": "C4H4", "face": "tetragonal MoSi₂(112)", "about": "Part of a network of reactions for the thermal atomic layer deposition of MoSi2 on itself. The slab was cut from the crystal at rev-vdW-DF2's lattice (a = 3.215, c = 7.867 Å), and is 8.3 Å thick, with its lowest 57% of atoms held and Si outermost. In rev-vdW-DF2 it had the lowest surface energy of 19 endings of 9 low-index faces that aren't polar, each in its smallest cell, at chemical potentials midway between those of the film's equilibria with its two neighbouring solids. In rev-vdW-DF2's tests of this slab with Cl, CO and an adatom, a finer k-mesh than the energies' moved an energy of adsorption by up to 0.02 eV (1.8%), a wider cell (where the site was the same) by 0.03 eV (2.3%), and more held layers by 0.09 eV (7.4%), where the percentages are of those energies' mean size. Its outer atoms shift off their symmetric places, in patterns that lie within 0.02 eV a cell of one another. The film is taken to be this form of the crystal, though it may grow in another, or be amorphous.", "method": "Plane-wave PAW DFT. rev-vdW-DF2 made the structures and vibrations, from starts that learned potentials proposed, and r²SCAN+rVV10, optB88-vdW and RPBE are single points on those structures. optB88-vdW is close kin to rev-vdW-DF2, so their agreement shows little, and RPBE has no dispersion, so it binds large fragments too weakly. A star marks what is adsorbed. Each fragment is alone in its cell on a clean face, where a film that grows is crowded and rough. Energies are electronic, with no zero-point energy unless they say so. The slab is Mo24Si60, with its lowest 48 atoms held, in a cell of 1.24 nm² by 25 Å, with a dipole correction. Its k-mesh is 2×2 shifted for structures and 3×3 for energies, which are extrapolated from a Gaussian smearing of 0.2 eV. Each energy had a search for lower electronic states. rev-vdW-DF2's also tested for a magnet, and the other methods have spin only where it found one. Free molecules and solids were relaxed in rev-vdW-DF2 too, in cells and meshes of their own, and each method has one cutoff for them and the slab. Atoms count as bonded within 1.22 times the sum of their covalent radii plus 0.1 Å, and hollows of different stacking aren't told apart. Wavenumbers are with the slab held still, so by the reduced mass the stretch of a bond to one of its atoms is too low, by up to about half where that atom is much the lighter.", "search": "The learned potential PET-MAD relaxed 112 starts, which were made by docking it at random sites. It then tried 64 changes to the lowest. Another learned potential relaxed 144 more starts. DFT relaxed 5 of the proposed structures.", "known_errors": ["Against 9 binding energies of H, O and small molecules on Ru, Rh and Ir, derived from measurements, the mean absolute error was 0.33 eV (29% of the mean size) in rev-vdW-DF2, 0.49 (43%) in r²SCAN+rVV10, 0.33 (29%) in optB88-vdW and 0.29 (25%) in RPBE. In rev-vdW-DF2, all of them were too strong. RPBE's error is mostly that of NH₃ and two alkanes, which it binds too weakly or not at all. In rev-vdW-DF2, 7 differences between them of over 0.2 eV (0.61 on average) were 25% off, and 100% had the right sign. So rev-vdW-DF2 missed our pass mark (0.2 eV and 25%, with differences under 50% off and 85% right in sign). Trends between faces are barely tested. No measured case had a halogen, a precursor or a large ligand, or was on Mo or a compound.", "A random 75 early fragments were searched again, about three times as hard and from another seed. In rev-vdW-DF2 that found a state over 0.1 eV lower (3% of a mean formation energy) in 6 of them, by at most 0.8 eV. The larger ones among them had had about 50 to 65 starts on PET-MAD, where later ones have 112."], "first_starts_that_became_something_else_on_PET-MAD": {"cyclo[C(CH2)CCH2]*": 15, "cyclo[C(C)CH2CH2]*": 2}, "formation_energy_eV": {"reaction": "4 CH4(g) → CH2C(C)CH2* + 6 H2(g)", "rev-vdW-DF2": 3.83, "r²SCAN+rVV10": 4.3, "optB88-vdW": 3.75, "RPBE": 4.98, "range": "1.23 eV, 29% of their mean size (0.55 eV without RPBE)", "signs": "agree"}, "in_rev-vdW-DF2": {"bonded": "C to 1 Mo and 2 Si; C to 1 Si", "bonds_to_the_slab_Å": {"C1–Si(s)": [1.86, 1.88], "C1–Mo(s)": [2.29], "C3–Si(s)": [1.94]}, "own_bonds_Å": {"C1–C2": 1.49, "C2–C3": 1.52, "C3–H4": 1.11, "C3–H5": 1.1, "C2–C6": 1.35, "C6–H7": 1.09, "C6–H8": 1.09}, "bader_charge_e": -2.18, "bader_charges_e": {"C1": -1.61, "C2": 0.02, "C3": -0.61, "H4": 0.03, "H5": 0.02, "C6": -0.06, "H7": 0.02, "H8": 0.01}, "work_function_eV": {"clean": 4.58, "with_it": 4.42}, "d_band_centre_of_the_bonded_atoms_when_clean_eV": -0.28, "largest_move_of_a_slab_atom_Å": 0.74, "poses_and_their_eV_above_it_on_the_structures_mesh": [["C to 1 Mo and 2 Si; C to 1 Si", 0.0], ["C to 1 Mo and 2 Si; C to 1 Si (×2)", 0.12], ["C to 1 Mo and 2 Si; C to 1 Mo; C to 1 Si (×2)", 0.12], ["C to 2 Si; C to 1 Si (×2)", 0.15]], "structure_Å": "C1 0.00 0.00 0.66; C2 -0.37 -0.72 1.91; C3 -1.63 -1.57 1.91; H4 -2.53 -0.93 2.00; H5 -1.64 -2.27 2.75; C6 0.44 -0.72 2.98; H7 0.21 -1.31 3.87; H8 1.34 -0.10 3.01; Mo(s) 0.00 -1.29 -1.23; Si(s) -1.00 1.15 -0.39; Si(s) 1.78 0.20 0.10; Si(s) -1.83 -2.39 0.16"}, "run_times": ["a search for a fragment's poses with the learned potential PET-MAD (92 atoms): 545 s on 16 vCPUs (AMD EPYC).", "relaxations with a learned potential, and not DFT (92 atoms): 25 s on one shared H100.", "rev-vdW-DF2 relaxation of a slab, 6 runs (84 to 92 atoms): 23 to 149 s each on 16 vCPUs (AMD EPYC).", "rev-vdW-DF2 single point on a slab, with a search for lower electronic states, 3 runs (84 to 92 atoms): 16 to 216 s each on 16 vCPUs (AMD EPYC).", "r²SCAN+rVV10 single point on a slab, with a search for lower electronic states, 2 runs (84 to 92 atoms): 92 to 97 s each on 16 vCPUs (AMD EPYC).", "optB88-vdW single point on a slab, with a search for lower electronic states, 2 runs (84 to 92 atoms): 29 to 56 s each on 16 vCPUs (AMD EPYC).", "RPBE single point on a slab, with a search for lower electronic states, 2 runs (84 to 92 atoms): 35 to 41 s each on 16 vCPUs (AMD EPYC).", "rev-vdW-DF2 force constants of an adsorbate by finite differences in the DFT code, 2 runs (92 atoms): 300 to 303 s each on 16 vCPUs (AMD EPYC)."]}